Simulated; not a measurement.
{"formula": "Ca2La4Sb3O2", "space_group": "I4/mmm", "property": "orbital make-up of the electronic states", "method": {"name": "r²SCAN+rVV10, with Löwdin's projections of the states", "program": "our DFT code", "known_error": "In our tests on 61 crystals, our DFT code and VASP agreed within 0.05 eV on a centre and 1 point on a share nine times in ten, but another choice of orbitals often changes a share by 10 to 60% of itself, and typically moves a centre by 0.1 eV, or by 0.3 for an early metal's d and 0.7 for a metal's p."}, "notes": ["Our DFT code projects the states on free atoms' orbitals, made orthogonal by Löwdin's method, and our own script averages over energy, so counts and shares are approximate.", "A shell's centre is the mean energy of the middle 80% of its filled states, over all its element's atoms, and its marks are the means around their 10% and 90% points. Its count includes its share of the bonds, so a formally empty shell has one too.", "What a shell has below the lowest energy that is counted, as in the 2s bands of N, O and F, is left out, so its count can be short.", "Energies are from the Fermi level, and states are counted down to −12 eV, or −17 for Sb 5s. A shell may have gaps between its marks, so its centre is a mean and needn't be a level. Weight in a distant band can pull a mark far out, and the centre too.", "Densities of states are of both spins, and are converged to about 5%, except beside narrow peaks and in dips. Those at the Fermi level are averaged over about 0.1 eV, so beside a steep edge they take in its tail.", "The rest of the states lies in shells that aren't named, such as most elements' outer s, or in no orbital, as between the atoms. Most metals' empty p shells aren't projected on, so their neighbours' counts and shares take in part of that weight.", "The empty d shell of Ca is projected on for the shares, and not for the counts.", "The d shells of Ca and La are wide enough to take in part of the neighbours' states, so their weight in the filled states and at the Fermi level can be too high.", "The f shell of La is empty in the free atom, so its count is mixed in from other states, and its weight in the filled states and at the Fermi level depends much on the projection.", "These states are calculated without spin–orbit coupling, which would split Sb 5p."], "structure": {"cell": {"a": 4.866, "c": 25.63}, "sites": [["Ca", "4e", 0, 0, 0.3027], ["La", "8g", 0, 0.5, 0.0847], ["Sb", "2a", 0, 0, 0], ["Sb", "4e", 0, 0, 0.1789], ["O", "4e", 0, 0, 0.3938]], "relaxed_in": "r²SCAN+rVV10", "starting_structure": "a calculated one from the Alexandria database"}, "values": {"filled_shells": {"La 5d": {"electrons_per_atom": 2.0, "centre_eV": -2.77, "lower_mark_eV": -7.0, "upper_mark_eV": -0.3}, "La 4f": {"electrons_per_atom": 0.2, "centre_eV": -2.76, "lower_mark_eV": -5.5, "upper_mark_eV": -0.3}, "Sb 5s": {"electrons_per_atom": 1.6, "centre_eV": -9.35, "lower_mark_eV": -9.7, "upper_mark_eV": -8.7}, "Sb 5p": {"electrons_per_atom": 4.1, "centre_eV": -2.53, "lower_mark_eV": -3.4, "upper_mark_eV": -1.8}, "O 2p": {"electrons_per_atom": 4.8, "centre_eV": -5.14, "lower_mark_eV": -5.8, "upper_mark_eV": -4.3}}, "states_at_the_fermi_level_per_eV_per_atom": 0.25, "mean_states_per_eV_per_atom_in_ranges_from_the_fermi_level": {"−1.5 to 0 eV": 0.19, "−0.3 to 0 eV": 0.29, "0 to 0.3 eV": 0.25, "0 to 1.5 eV": 0.84}, "shares_at_the_fermi_level_percent": {"La 5d": 79, "La 4f": 9, "Sb 5p": 4, "Ca 3d": 3, "O 2p": 1, "the rest": 4}, "states_at_the_fermi_level_per_eV_per_atom_of_its_element": {"Ca 3d": 0.036, "La 5d": 0.53, "La 4f": 0.063, "Sb 5s": 0.001, "Sb 5p": 0.034, "O 2p": 0.014}}, "ground_state": {"method": "r²SCAN+rVV10", "program": "our DFT code", "energy_above_hull_meV_per_atom": 81, "magnetic_order": "none"}, "notes_on_the_results": {"notes": ["Within 1.5 eV of the Fermi level the density of states, per eV and atom and averaged over about 0.1 eV, is highest (2.00) at the upper end of that range. Within 1.5 eV of the Fermi level it is lowest (0.010) at −1.20 eV."]}, "run_times": {"this_property": ["Our DFT code, r²SCAN+rVV10 single point with density of states, 2 runs (11 atoms, 8×8×8 k-mesh, 14×14×14 k-mesh for the density of states): 28 to 79 s each on 16 vCPUs.", "Of these, the runs added for the analysis of the shells (methods run: r²SCAN+rVV10) used 21 vCPU-minutes.", "Of these, the runs added for the analysis of the Fermi level (methods run: r²SCAN+rVV10) used 7.5 vCPU-minutes.", "A calculation may also rest on runs that weren't added for it."]}}